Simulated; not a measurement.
{"formula": "BiHfIrO6", "space_group": "P-31c", "property": "magnetic ordering temperature, exchange couplings and magnons", "method": {"name": "r²SCAN linear response, with a classical Monte Carlo", "program": "The DFT code and UppASD 6.0.2"}, "notes": ["These values belong to the calculated collinear order, which may well not be the real one, and another order would have others.", "The spins are turned slightly, with all the electrons free to relax, and the energy is mapped on E = −Σ J e·e over pairs of unit vectors, so a positive J favours parallel spins.", "The Curie–Weiss temperature is much rougher than an ordering temperature, and can have the wrong sign where couplings compete.", "A coupling's neighbours are the number of such pairs that an atom of its first site has, on average.", "The values leave out spin–orbit coupling.", "The remaining notes are on the crystal's structure and ground state.", "Without a U, r²SCAN can turn an insulating oxide or halide with moments into a metal.", "The magnetic orders were compared without spin–orbit coupling, which is strong on Ir, and can change which is lowest.", "r²SCAN can give a metal moments that are too large, or that the real one lacks, and can choose the wrong order."], "caution": "Some of these results are doubtful; see the notes after them.", "structure": {"cell": {"a": 5.308, "c": 9.919}, "sites": [["Bi", "2b", 0, 0, 0], ["Hf", "2c", "1/3", "2/3", 0.25], ["Ir", "2d", "2/3", "1/3", 0.25], ["O", "12i", 0.0154, 0.3686, 0.639]], "relaxed_in": "r²SCAN", "starting_structure": "a calculated one from the Alexandria database"}, "values": {"curie_temperature_K": 186, "mean_field_temperature_K": 244, "curie_weiss_temperature_K": 244, "model_keeps_the_order": true, "magnon_bandwidth_meV": 93, "spin_wave_stiffness_meV_Å2": 246, "exchange_stiffness_pJ_per_m": 1.6, "mean_spins_with_what_they_induce_μB": {"Ir": 2.0}, "chief_couplings": [{"pair": "Ir–Ir", "distance_Å": 5.31, "neighbours": 6, "J_meV": 5.8}, {"pair": "Ir–Ir", "distance_Å": 5.83, "neighbours": 6, "J_meV": 3.42}, {"pair": "Ir–Ir", "distance_Å": 7.88, "neighbours": 6, "J_meV": 3.94}, {"pair": "Ir–Ir", "distance_Å": 9.19, "neighbours": 6, "J_meV": -0.31}, {"pair": "Ir–Ir", "distance_Å": 9.5, "neighbours": 6, "J_meV": -0.94}, {"pair": "Ir–Ir", "distance_Å": 9.5, "neighbours": 6, "J_meV": -0.53}, {"pair": "Ir–Ir", "distance_Å": 11.25, "neighbours": 6, "J_meV": -0.35}, {"pair": "Ir–Ir", "distance_Å": 11.25, "neighbours": 6, "J_meV": 0.05}]}, "ground_state": {"method": "r²SCAN", "program": "dft", "energy_above_hull_meV_per_atom": 107, "magnetic_order": "ferromagnetic"}, "notes_on_the_results": {"notes": ["An oxide or a halide without a gap is often a false metal, whose couplings can be far from the real crystal's.", "In this calculation it is a metal. The moment on O (0.15 μB) counts as induced, and not as a spin. Induced moments are by Hirshfeld's partitioning.", "All of one atom's couplings add up to: Ir +63.0 meV. The model fades them out between 12 and 24 Å, and each sum is of the faded ones, though the chief couplings are given whole.", "In the model this order is stable against every small turn, so no spiral, canting or other order lies lower.", "The magnons are from linear spin-wave theory without anisotropy. The higher magnons would be broadened by the electrons' spin flips.", "The response is on a k-mesh of 500 points, with a smearing of 0.1 eV.", "A metal's distant couplings converge slowly. In our test on 142 metals of up to 16 atoms, by the force theorem, a k-mesh 1.5 times as fine, with the couplings faded out by 36 Å, changed the mean-field temperature by a median 1%. It changed those stiffnesses and magnon speeds that we would give as values by a median 3%, and one in ten by over 14%, and it reversed the order's stability against small turns in 9 of the metals.", "The remaining notes are on the crystal's structure and ground state.", "The Ir ions lie on a symmetry axis and, by a rough count from the net moment, may have their d level partly filled. Uniform strains that split it led to no clearly lower state, but no run started from a Jahn–Teller distortion that alternates from ion to ion. So r²SCAN could have missed a gap that needs such a distortion, or an order of the orbitals or charges.", "Spin–orbit coupling takes the ground state's density of states at the Fermi level from 0.27 to 0.21 per eV per atom."]}, "run_times": {"this_property": ["r²SCAN single point (18 atoms, 75 k-points, spin-polarised, light settings): 8 s on 4 vCPUs (AMD EPYC).", "r²SCAN single point with exchange couplings (18 atoms, 500 k-points, spin-polarised): 3.5 min on 16 vCPUs (Intel Xeon).", "UppASD, classical Heisenberg Monte Carlo temperature scan with the model's ground state and spin waves (2 spins and 466 couplings per cell, supercells of some thousands of spins): 3.4 min on 2 vCPUs (AMD EPYC).", "Together these used 63 vCPU-minutes."]}}